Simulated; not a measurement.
{"formula": "YbSe", "space_group": "Fm-3m", "property": "relaxed structure and ground state", "method": {"name": "optB86b-vdW", "program": "VASP 6.6.1", "in_general": "The crystal is relaxed with density functional theory in VASP, a plane-wave PAW code, using optB86b-vdW, a nonlocal van der Waals functional, with spin. DFT starts from a learned potential's guess (PET-MAD or PET-OMat) where that lies near the starting structure, and from the starting structure too where the guess goes far. A few collinear magnetic orders are tried wherever a moment survives, and the relaxation keeps the starting symmetry unless such an order lowers it. All this is at 0 K, for perfectly ordered crystals, without zero-point energy, spin–orbit coupling or a Hubbard U. VASP gives the energies, forces and stresses, and our own optimiser moves the atoms and the cell, with the stress corrected for the finite cutoff."}, "caution": "Some of these results are doubtful; see the notes after them.", "values": {"volume_Å3_per_atom": 24.25, "density_g_per_cm3": 8.63, "formation_energy_eV_per_atom": -2.003, "band_gap_eV": 0.0, "magnetic_order": "none"}, "structure": {"cell": {"a": 5.789}, "sites": [["Yb", "4a", 0, 0, 0], ["Se", "4b", 0.5, 0.5, 0.5]], "relaxed_in": "optB86b-vdW", "starting_structure": "a measured one from the Crystallography Open Database", "before_relaxation": {"space_group": "Fm-3m", "cell": {"a": 5.867}, "sites": [["Yb", "4a", 0, 0, 0], ["Se", "4b", 0.5, 0.5, 0.5]]}}, "measured": ["Measured at an unlisted temperature: a = 5.867 Å (Wyckoff, Crystal Structures, volume 1, 1963; COD 9008774). The relaxed volume is 3.9% smaller."], "notes_on_the_results": {"notes": ["Relaxed YbSe: space group Fm-3m, 2 atoms in the primitive cell, 24.25 Å³ per atom, 8.63 g/cm³", "Neighbours: Yb has 6 Se at 2.89 Å [YbSe₆ octahedron]. Se has 6 Yb at 2.89 Å.", "Formation energy: −2.003 eV per atom, from fcc Yb (space group Fm-3m) and trigonal Se (space group P3_121).", "Magnetism: no moments. No lower state came from starting with parallel spins.", "Band gap (optB86b-vdW): none, as the valence and conduction bands overlap, by at least 0.16 eV. The density of states at the Fermi level, averaged over about 0.1 eV, is 0.50 per eV per atom. But optB86b-vdW puts ytterbium's filled 4f states too high, which often closes a gap. The electrons here nearly fill whole bands, so the real crystal may well be a semiconductor."], "on_the_method": {"caveats": ["The density of states at the Fermi level, averaged over about 0.1 eV, is 0.50 per eV per atom. But optB86b-vdW puts ytterbium's filled 4f states too high, which often closes a gap."]}}, "run_times": {"this_calculation": ["VASP, optB86b-vdW single point, 3 runs (2 atoms, light settings): from 16 s (9×9×9 k-mesh) to 26 s (5×5×5 k-mesh, spin-polarised) on 16 vCPUs (AMD EPYC), summing to 66 s.", "The learned potential PET-OMat, finite-difference Hessian to precondition DFT's relaxation, 2 runs (2 atoms): 8 s each on 4 vCPUs (AMD EPYC).", "VASP, optB86b-vdW relaxation, 2 runs (2 atoms): 69 s (13×13×13 k-mesh, 3 steps) and 1.9 min (1,024 k-points, 5 steps) on 16 vCPUs (Intel Xeon).", "VASP, optB86b-vdW single point with band energies (2 atoms, 1,024 k-points, bands at 96 k-points): 34 s on 16 vCPUs (AMD EPYC).", "Together these used 76 vCPU-minutes."]}}